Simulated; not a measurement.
{"formula": "Pt4GaSb", "space_group": "P4/mmm", "property": "optical response and colour of a metal", "method": {"name": "r²SCAN", "program": "dft", "known_error": "In our tests on 21 metals, its reflectance near 633 nm missed the measured one by 4 percentage points in the median, but by 19 to 28 in copper, TiN and AuAl₂, and in an earlier test by 38 in VN."}, "notes": ["The spectrum is that of independent particles, without local fields or spin–orbit coupling. The free electrons' damping isn't calculated, but taken as 0.1 eV. The transitions between bands are smeared by 0.1 eV, and their lifetimes, which would smooth peaks and dips, are left out.", "A reflectance is a flat surface's at normal incidence, and the colour is that of its mirror reflection in daylight. They and ε are means over polarisations. The film is free-standing and has that mean ε, and the sunlight is AM1.5G. The sphere is far smaller than the wavelength, and a value for a range is a mean over photon energy.", "The lowest plasmon is taken as the first energy at which ε₁ rises through zero with an ε₂ under 2, or under 5 if that zero is sharp. The strongest peak of energy loss can lie far higher. Over 8 eV ε₁ often grazes zero, so the plasmon can be many eV wide, and another zero could have counted. Its energy hasn't been tested against measurement."], "structure": {"cell": {"a": 3.984, "c": 6.767}, "sites": [["Pt", "4i", 0, 0.5, 0.2331], ["Ga", "1a", 0, 0, 0], ["Sb", "1d", 0.5, 0.5, 0.5]], "relaxed_in": "r²SCAN", "starting_structure": "a calculated one from the Alexandria database"}, "values": {"unscreened_plasma_energy_of_free_electrons_eV": 7.01, "least_unscreened_plasma_energy_over_polarisations_eV": 6.29, "polarisation_of_plasmon_and_onset": "along c", "lowest_plasmon_eV": 17.02, "interband_onset_eV": null, "reflectance_percent": {"450 nm": 55, "550 nm": 60, "633 nm": 61, "650 nm": 61}, "permittivity_at_633_nm": {"ε1": -5.6, "ε2": 17}, "interband_ε2": {"0.5 eV": 43, "0.75 eV": 21, "1 eV": 18, "1.25 eV": 15, "1.5 eV": 17, "2 eV": 16, "3 eV": 9.6, "5 eV": 7.0}, "plasmonic_quality_−ε1/ε2_at_633_nm": 0.33, "colour_CIELAB": {"L*": 82, "a*": -2, "b*": 5, "C*": 5}, "sunlight_absorbed_by_an_opaque_piece_percent": 34, "daylight_through_a_10_nm_film_percent": 26, "width_of_hyperbolic_range_eV": 0.0, "absorption_of_a_small_sphere_in_water_um2_per_um3": {"400 to 700 nm": 19, "700 to 1350 nm": 5.5}, "mean_interband_ε2_from_800_to_2500_nm": 20}, "ground_state": {"method": "r²SCAN", "program": "dft", "energy_above_hull_meV_per_atom": 28, "magnetic_order": "none"}, "notes_on_the_results": {"notes": ["The free electrons' plasma energy is 7.01 eV (6.3 across c and 8.3 along c). The plasmon is given for light polarised along c, where the crystal conducts best. That polarisation's ε₁ first rises through zero at 6.86 eV, but with an ε₂ of 5.1 that is too damped to count as a plasmon. The lowest zero that is sharp, or has little loss, is the plasmon at 17.02 eV.", "For light polarised along c, the ε₂ of the transitions between bands is already over 1 at 0.3 eV, the lowest energy that is looked at, so no onset is given. A clear window, in which it stays under 1 just above the plasmon, is looked for only where the plasmon lies under 5 eV.", "At 633 nm, by axis, ε is −0.21 + 19i across c and −17 + 13i along c. Depending on the polarisation, it reflects 53% across c and 76% along c, a contrast of 23 points.", "The absorption of a small sphere of it in water has no strong, clear peak between 0.5 and 5 eV, but rises to 70 μm² per μm³ by 5 eV. The sphere's plasmon needs ε₁ near −3.5 and a small ε₂.", "From 3.16 eV to 3.36 eV, ε₁ is negative for one polarisation and positive for another, and that is the widest of several such stretches. But to count as hyperbolic it has to be larger in size than ε₂ in both, and no such range is 0.05 eV wide. Within that stretch it comes nearest at 3.24 eV, where ε is 1.1 + 12i across c and −2.5 + 7.1i along c."]}, "run_times": {"this_property": ["r²SCAN single point with independent-particle optics (6 atoms, 576 k-points, 105 bands, k·p interpolation between the k-points): 68 s on 4 vCPUs (AMD EPYC)."]}}